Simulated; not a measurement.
{"formula": "BaSrNp2O6", "space_group": "Cmmm", "property": "Mössbauer parameters", "of": {"nucleus": "237Np"}, "method": {"name": "r²SCAN", "program": "dft", "known_error": "In our tests its isomer shifts missed 6 measured ones by 6 mm/s on average, of a range of 92."}, "notes": ["The parameters are for atoms at rest. They are calculated with harder PAW data than usual. Velocities are for the γ ray of 59.54 keV. They are calculated without the U, on the structure and in the magnetic order that r²SCAN+U gave. The coupling is eQVzz, for the ground level's tabulated quadrupole moment Q of +3886 mb (Stone, IAEA, INDC(NDS)-0833, 2021).", "The isomer shift is against NpAl₂, from the density at the nucleus by a straight line that is fitted to the measured shifts of 6 sites. So few sites, of which only one is in a metal, make the known error itself unsure. The one of Np(VI) was missed by 16 mm/s when it was left out of the fit. We haven't compared this nucleus's calculated couplings with measured ones.", "Spin–orbit coupling is left out, which can move the gradients at and beside Np. In our tests it moved some heavy elements' by next to nothing, and Bi's in Bi₂Se₃ by over half.", "The gradients are those of the magnetic state, whose order, uneven filling of the orbitals or slight distortion can give a site a gradient or an asymmetry that the structure's symmetry forbids.", "The remaining notes are on the crystal's structure and ground state.", "The ground state's moments on neptunium are the spins alone, without the orbital moments that spin–orbit coupling brings. The real moments on neptunium, and their order, may be quite different, or they may vanish.", "With spin–orbit coupling a gap in r²SCAN+U is usually too narrow, so it needn't be nearer the real one than the gap without.", "r²SCAN+U can choose the wrong magnetic order, or give one to a crystal that really has none."], "caution": "The crystal's structure or ground state is in some doubt; see the notes after the results.", "structure": {"cell": {"a": 8.627, "b": 8.691, "c": 4.46}, "sites": [["Ba", "2a", 0, 0, 0], ["Sr", "2b", 0.5, 0, 0], ["Np", "4f", 0.25, 0.25, 0.5], ["O", "4e", 0.25, 0.25, 0], ["O", "4h", 0.3199, 0, 0.5], ["O", "4j", 0, 0.1853, 0.5]], "relaxed_in": "r²SCAN+U (U = 1 eV on Np)", "starting_structure": "a calculated one, made by putting other elements into a structure from the Materials Project or the Crystallography Open Database and relaxing it with the learned potential PET-OMat"}, "values": {"sites": {"Np": {"isomer_shift_mm_per_s": -10, "quadrupole_coupling_mm_per_s": null}}}, "ground_state": {"method": "r²SCAN+U", "program": "dft", "energy_above_hull_meV_per_atom": 52, "magnetic_order": "antiferromagnetic"}, "notes_on_the_results": {"notes": ["At Np the calculation gives a quadrupole coupling eQVzz of +10.51 mm/s, from Vzz = +5.37 at 65° to its shortest bond (to O) and η = 0.83, with Vzz in 10²¹ V/m².", "No quadrupole coupling is given as a value, since the f shell may be partly filled, and this calculation can't be relied on for which of its orbitals are filled.", "No hyperfine field is given, since at Np it usually comes mostly from the 5f electrons' orbital moment, which needs spin–orbit coupling.", "The remaining notes are on the crystal's structure and ground state.", "The electrons with a U may settle in several states, and this is the lowest that a search found in this cell."]}, "run_times": {"this_property": ["r²SCAN single point (20 atoms, 32 k-points, spin-polarised): 83 s on 4 vCPUs (Intel Xeon).", "r²SCAN single point (20 atoms, 108 k-points, spin-polarised): 38 s on 16 vCPUs (Intel Xeon).", "r²SCAN single point with electric field gradients (20 atoms, 108 k-points, spin-polarised, 800 eV cutoff): 2.7 min on 16 vCPUs (Intel Xeon).", "Together these used 58 vCPU-minutes."]}}